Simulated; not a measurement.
{"formula": "GdSeF", "space_group": "P4/nmm", "property": "band gap", "method": {"name": "HSE06, without phonons or spin–orbit coupling", "program": "dft", "known_error": "In our tests on 150 semiconductors to which it gave 1 to 4 eV, HSE06 missed the measured gap by 0.3 eV on average, and was up to about 1 eV too narrow in ionic ones."}, "notes": ["Whether the gap is direct is judged in the zone of the magnetic cell, which is twice as large as the crystal's primitive cell and folds its bands.", "HSE06 with spin–orbit coupling isn't set up here for magnets.", "The remaining notes are on the crystal's structure and ground state.", "r²SCAN can choose the wrong magnetic order, or give one to a crystal that really has none."], "caution": "The crystal's structure or ground state is in some doubt; see the notes after the results.", "structure": {"origin_choice": 2, "cell": {"a": 3.933, "c": 7.102}, "sites": [["Gd", "2c", 0.25, 0.25, 0.2167], ["Se", "2c", 0.25, 0.25, 0.6458], ["F", "2a", 0.75, 0.25, 0]], "relaxed_in": "r²SCAN", "starting_structure": "a calculated one, made by putting other elements into a structure from the Materials Project or the Crystallography Open Database and relaxing it with the learned potential PET-OMat"}, "values": {"band_gap_eV": 1.82, "gap_type": "direct", "least_direct_gap_eV": 1.82, "band_gap_with_spin_orbit_eV": null}, "ground_state": {"method": "r²SCAN", "program": "dft", "energy_above_hull_meV_per_atom": 0, "band_gap_eV": 1.45, "magnetic_order": "antiferromagnetic"}, "notes_on_the_results": {"notes": ["The remaining notes are on the crystal's structure and ground state.", "Learned potentials relaxed some other structures of this formula and put them higher, and DFT didn't calculate them, so one may still be lower."]}, "run_times": {"this_property": ["HSE06 single point with band energies (12 atoms, 32 k-points, bands at 2 k-points, spin-polarised): 44 s on 16 vCPUs (Intel Xeon).", "PBEsol+U single point (12 atoms, 12 k-points, spin-polarised): 6 s on 4 vCPUs (Intel Xeon 6975P-C).", "HSE06 single point (12 atoms, 32 k-points, spin-polarised): 20 s on 16 vCPUs (AMD EPYC).", "Together these used 17 vCPU-minutes."]}}